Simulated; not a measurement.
{"formula": "LaPt2", "space_group": "Fd-3m", "property": "relaxed structure and ground state", "method": {"name": "BEEF-vdW", "program": "VASP 6.6.1", "in_general": "The crystal is relaxed with density functional theory in VASP, a plane-wave PAW code, using BEEF-vdW, a nonlocal van der Waals functional that was trained on molecules, solids and surfaces, with spin. DFT starts from a learned potential's guess (PET-MAD or PET-OMat) where that lies near the starting structure, and from the starting structure too where the guess goes far. A few collinear magnetic orders are tried wherever a moment survives, and the relaxation keeps the starting symmetry unless such an order lowers it. All this is at 0 K, for perfectly ordered crystals, without zero-point energy, spin–orbit coupling or a Hubbard U. VASP gives the energies, forces and stresses, and our own optimiser moves the atoms and the cell, with the stress corrected for the finite cutoff."}, "structure": {"origin_choice": 2, "cell": {"a": 7.916}, "sites": [["La", "8a", 0.125, 0.125, 0.125], ["Pt", "16d", 0.5, 0.5, 0.5]], "relaxed_in": "BEEF-vdW", "starting_structure": "a measured one from the Crystallography Open Database", "before_relaxation": {"space_group": "Fd-3m", "origin_choice": 2, "cell": {"a": 7.781}, "sites": [["La", "8a", 0.125, 0.125, 0.125], ["Pt", "16d", 0.5, 0.5, 0.5]]}}, "values": {"volume_Å3_per_atom": 20.67, "density_g_per_cm3": 14.17, "formation_energy_eV_per_atom": -1.07, "band_gap_eV": 0.0, "magnetic_order": "none"}, "measured": ["Measured at an unlisted temperature: a = 7.781 Å (Erdmann and Keller, Journal of Solid State Chemistry 7, 40, 1973; COD 1523578). The relaxed volume is 5.3% larger."], "notes_on_the_results": {"notes": ["Relaxed LaPt₂: space group Fd-3m, 6 atoms in the primitive cell, 20.67 Å³ per atom, 14.17 g/cm³", "Neighbours: La has 12 Pt at 3.28 Å and 4 La at 3.43 Å. Pt has 6 Pt at 2.80 Å and 6 La at 3.28 Å [icosahedron].", "Formation energy: −1.070 eV per atom, from double hcp La (space group P6_3/mmc) and fcc Pt (space group Fm-3m, ferromagnetic in BEEF-vdW, unlike the real metal).", "Magnetism: no moments. No lower state came from starting with parallel spins.", "Band gap (BEEF-vdW): none, so it is a metal. The density of states at the Fermi level, averaged over about 0.1 eV, is 0.34 per eV per atom."]}, "run_times": {"this_calculation": ["VASP, BEEF-vdW single point, 4 runs (6 atoms): from 55 s (7×7×7 k-mesh) to 78 s (6×6×6 k-mesh, spin-polarised, light settings) on 16 vCPUs (AMD EPYC), summing to 4.2 min.", "The learned potential PET-OMat, finite-difference Hessian to precondition DFT's relaxation (6 atoms): 9 s on 4 vCPUs (AMD EPYC).", "VASP, BEEF-vdW relaxation (6 atoms, 6×6×6 k-mesh, 3 steps): 92 s on 16 vCPUs (AMD EPYC).", "VASP, BEEF-vdW single point with band energies (6 atoms, 7×7×7 k-mesh, bands at 45 k-points): 66 s on 16 vCPUs (AMD EPYC).", "Together these used 1.8 vCPU-hours."]}}